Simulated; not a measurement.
{"formula": "CoIn2Se4", "space_group": "I-4", "property": "relaxed structure and formation energy", "method": {"name": "r²SCAN+rVV10", "program": "dft"}, "notes": ["A learned potential took the relaxation's first steps, and DFT finished it. No distortion of lower symmetry was looked for, except any that an order of spins or orbitals brings, so the crystal may be unstable against one.", "The hull is built from a list of measured and predicted phases of these elements, in the same method. Most of those were relaxed by a learned potential and then loosely by DFT, which in a few left the potential's cell as it was.", "In our tests the cohesive energies of 22 transition metals missed by 0.4 eV per atom on average, and a compound carries its elements' errors in proportion.", "A label such as In1 counts that element's sites, in the structure's order.", "The formation energy is relative to ferromagnetic fcc Co (lower in r²SCAN+rVV10 than its usual form), fcc In and trigonal Se.", "Its gap is called direct or indirect in the zone of the magnetic cell, which is twice as large as the crystal's primitive cell and folds its bands.", "Without a U, the gap in r²SCAN+rVV10 of a compound with moments on an open d shell can be several times too narrow.", "r²SCAN+rVV10 can choose the wrong magnetic order, or give one to a crystal that really has none."], "structure": {"cell": {"a": 5.678, "c": 11.494}, "sites": [["Co", "2a", 0, 0, 0], ["In", "2b", 0, 0, 0.5], ["In", "2c", 0, 0.5, 0.25], ["Se", "8g", 0.2111, 0.2591, 0.8704]], "relaxed_in": "r²SCAN+rVV10", "before_relaxation": {"source": "a calculated one from the Alexandria database", "space_group": "I-4", "cell": {"a": 5.75, "c": 11.705}, "sites": [["Co", "2a", 0, 0, 0], ["In", "2b", 0, 0, 0.5], ["In", "2c", 0, 0.5, 0.25], ["Se", "8g", 0.2085, 0.2535, 0.8732]]}}, "values": {"formation_energy_eV_per_atom": -0.57, "energy_above_hull_meV_per_atom": 0, "cohesive_energy_eV_per_atom": 3.58, "band_gap_eV": 1.45, "gap_is_direct": true, "least_direct_gap_eV": 1.45, "density_g_per_cm3": 5.42, "volume_Å3_per_atom": 26.47, "magnetic_order": "antiferromagnetic", "kind_of_order_is_decided_in_this_method": true, "net_moment_μB_per_formula_unit": 0.0, "dimensions_of_bonding": 3, "is_polar": false, "nearest_neighbours_Å": {"Co–Se": 2.41, "In–Se": 2.6}, "neighbours": {"Co": "4 Se at 2.41 Å [CoSe₄ tetrahedron, angles 104 to 112°]", "In1": "4 Se at 2.60 Å [InSe₄ tetrahedron]", "In2": "4 Se at 2.60 Å [InSe₄ tetrahedron, angles 106 to 116°]", "Se": "1 Co at 2.41 Å and 2 In at 2.60 Å"}, "lowest_mixture_of_other_formulas": [{"formula": "In2Se3", "space_group": "I4_1/amd", "share_of_atoms": 0.714, "formation_energy_eV_per_atom": -0.674, "structure_is_by_analogy": true}, {"formula": "Co3Se4", "space_group": "Fd-3m", "share_of_atoms": 0.25, "formation_energy_eV_per_atom": -0.346, "structure_is_from": "the Materials Project"}, {"formula": "Co", "share_of_atoms": 0.036}], "energy_above_that_mixture_meV_per_atom": -2}, "notes_on_the_results": {"notes": ["Through its 4 Se, Co shares corners with 8 In. Through its 4 Se, each In shares corners with 4 Co and 4 In (In–Se–In 102°).", "Another structure of this formula, one from the Materials Project in space group Fd-3m, lies 27 meV per atom above the crystal."], "on_the_method": {"known_error": "On compounds with a large volume per atom in our tests, it missed measured formation enthalpies by 0.06 eV per atom and volumes by 1.7% on average. Its competing phases and elements may have used any of our builds. Put on one zero, their energies agreed within 0.13 meV per atom in nine of ten, but about one magnetic run in fifty ended in another state."}}, "run_times": {"relaxation_and_ground_state": ["The learned potential PET-OMat, first guess at the structure, which DFT may not use (7 atoms): 9 s on 4 vCPUs (AMD EPYC).", "r²SCAN+rVV10 single point, 7 runs: from 7 s (7 atoms, 4×4×4 k-mesh, light settings) to 34 s (7 atoms, 256 k-points, spin-polarised) on 4 vCPUs (AMD EPYC), summing to 2.1 min.", "r²SCAN+rVV10 single point, 2 runs (14 atoms, spin-polarised): 10 s (32 k-points, light settings) and 31 s (128 k-points) on 16 vCPUs (AMD EPYC).", "r²SCAN+rVV10 relaxation (7 atoms, 4×4×4 k-mesh, spin-polarised, 5 steps): 11 s on 16 vCPUs (AMD EPYC).", "r²SCAN+rVV10 single point with band energies, 2 runs (14 atoms, 128 k-points, spin-polarised): 53 s (bands at 70 k-points) and 73 s (bands at 132 k-points) on 16 vCPUs (AMD EPYC).", "Together these used 57 vCPU-minutes."]}}